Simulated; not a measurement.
{"formula": "Ca6Bi2AsP", "space_group": "P2_1/c", "property": "phonon spectrum", "method": {"name": "harmonic phonons by finite displacements in r²SCAN+rVV10", "program": "The DFT code for the forces and phonopy 4.13 for the interpolation, with our own scripts for the force constants and sums", "known_error": "In our tests of r²SCAN on insulators without moments, the highest optical frequency at Γ, without any longitudinal shift, was typically 1.3% from the measured one (91 crystals) and the entropy at 298 K 1.2% (62), with nine in ten within about 6 and 4%, but one soft polar mode was 30% too low."}, "notes": ["The force constants are from frozen waves at 8 distinct wavevectors, on a superlattice that is at least 15 Å across.", "The LO–TO splitting is from Born charges and ε∞ found by perturbation theory with r²SCAN.", "The optical frequencies at Γ are without the shift of the longitudinal modes.", "The sums over the modes are given whether or not the crystal survives to each temperature, and leave out anharmonicity and thermal expansion.", "An instability between the calculated wavevectors could be missed, as could a weak one to a uniform strain.", "The Debye temperature is that of a Debye spectrum with the same mean frequency, and can lie far from the usual one, which rests on the sound waves.", "The dispersion's lines are in the reciprocal axes of the conventional cell, and run from Γ up to the wave that doubles the primitive cell. A point with * is interpolated, which is least sure for the lowest branches, and can make a real mode imaginary. At ζ = 0 the longitudinal modes have their shift for that direction.", "Wavevectors q are in the reciprocal axes of the conventional cell.", "The vibrations are calculated without spin–orbit coupling, which can shift them with such heavy atoms.", "The remaining notes are on the crystal's structure and ground state.", "Without spin–orbit coupling, the gap in r²SCAN+rVV10 of a compound of Pb, Bi or Po can be far wider than the real one, as it is in PbTe and Bi₂Te₃.", "With spin–orbit coupling a gap in r²SCAN+rVV10 is usually too narrow, so it needn't be nearer the real one than the gap without."], "values": {"has_imaginary_modes": false, "highest_frequency_cm-1": 321, "optical_frequencies_at_gamma_cm-1": [35, 50, 51, 52, 52, 54, 57, 57, 63, 71, 75, 75, 80, 84, 87, 90, 92, 95, 99, 101, 101, 110, 113, 114, 115, 128, 138, 143, 143, 148, 151, 154, 159, 161, 165, 165, 170, 176, 199, 200, 204, 205, 206, 207, 210, 211, 221, 233, 238, 257, 266, 272, 274, 283, 284, 300, 306], "highest_longitudinal_frequency_at_gamma_cm-1": 321, "frequencies_at_zone_boundary_cm-1": {"q = (1/2, 1/2, 1/2)": [27, 27, 37, 37, 45, 45, 47, 47, 52, 52, 53, 53, 73, 73, 79, 79, 90, 90, 92, 92, 94, 94, 106, 106, 112, 112, 121, 121, 130, 130, 141, 141, 146, 146, 152, 152, 160, 160, 171, 171, 202, 202, 204, 204, 206, 206, 215, 215, 228, 228, 229, 229, 262, 262, 274, 274, 287, 287, 303, 303], "q = (1/2, 0, 0)": [28, 30, 32, 36, 42, 44, 48, 50, 54, 55, 58, 58, 75, 76, 83, 85, 90, 90, 97, 100, 104, 105, 106, 113, 116, 117, 121, 122, 136, 138, 143, 147, 148, 151, 160, 162, 164, 164, 166, 172, 172, 172, 178, 187, 188, 189, 206, 209, 226, 227, 236, 237, 266, 266, 270, 274, 290, 290, 309, 310], "q = (0, 0, 1/2)": [29, 29, 35, 35, 42, 42, 50, 50, 56, 56, 67, 67, 73, 73, 76, 76, 83, 83, 97, 97, 99, 99, 104, 104, 114, 114, 122, 122, 139, 139, 144, 144, 151, 151, 158, 158, 165, 165, 171, 171, 183, 183, 189, 189, 200, 200, 207, 207, 214, 214, 236, 236, 267, 267, 274, 274, 284, 284, 316, 316], "q = (0, 1/2, 1/2)": [32, 32, 34, 34, 44, 44, 45, 45, 56, 56, 58, 58, 76, 76, 78, 78, 97, 97, 99, 99, 103, 103, 114, 114, 117, 117, 120, 120, 135, 135, 145, 145, 152, 152, 163, 163, 168, 168, 169, 169, 174, 174, 181, 181, 187, 187, 203, 203, 227, 227, 235, 235, 267, 267, 275, 275, 286, 286, 312, 312], "q = (1/2, 1/2, 0)": [32, 32, 35, 35, 42, 42, 42, 42, 50, 50, 51, 51, 79, 79, 81, 81, 93, 93, 95, 95, 99, 99, 100, 100, 115, 115, 121, 121, 134, 134, 139, 139, 152, 152, 159, 159, 160, 160, 176, 176, 184, 184, 188, 188, 215, 215, 218, 218, 222, 222, 233, 233, 261, 261, 273, 273, 288, 288, 304, 304], "q = (1/2, 0, 1/2)": [32, 32, 36, 36, 43, 43, 47, 47, 49, 49, 65, 65, 67, 67, 87, 87, 90, 90, 96, 96, 100, 100, 106, 106, 115, 115, 124, 124, 128, 128, 144, 144, 151, 151, 160, 160, 164, 164, 168, 168, 178, 178, 183, 183, 196, 196, 222, 222, 226, 226, 230, 230, 262, 262, 273, 273, 298, 298, 301, 301], "q = (0, 1/2, 0)": [38, 38, 41, 41, 45, 45, 45, 45, 48, 48, 62, 62, 65, 65, 82, 82, 85, 85, 102, 102, 104, 104, 110, 110, 115, 115, 124, 124, 127, 127, 143, 143, 148, 148, 162, 162, 166, 166, 170, 170, 178, 178, 186, 186, 194, 194, 222, 222, 226, 226, 229, 229, 262, 262, 277, 277, 290, 290, 306, 306]}, "dispersion_cm-1": {"(ζ, 0, 0)": {"ζ = 0": [0, 0, 0, 35, 50, 51, 52, 52, 54, 57, 62, 63, 71, 75, 75, 84, 86, 88, 90, 92, 95, 99, 101, 103, 110, 113, 114, 119, 129, 138, 143, 143, 149, 154, 159, 161, 162, 165, 167, 170, 176, 199, 200, 204, 206, 206, 207, 211, 214, 221, 233, 238, 257, 266, 272, 274, 283, 293, 306, 315], "ζ = 1/4*": [26, 31, 37, 40, 40, 43, 44, 51, 54, 56, 59, 69, 69, 75, 77, 77, 89, 91, 93, 96, 99, 101, 106, 107, 110, 115, 115, 126, 131, 133, 147, 147, 152, 155, 157, 159, 163, 165, 166, 175, 178, 184, 184, 186, 194, 202, 208, 217, 221, 221, 230, 240, 261, 267, 272, 275, 287, 292, 308, 313], "ζ = 1/2": [28, 30, 32, 36, 42, 44, 48, 50, 54, 55, 58, 58, 75, 76, 83, 85, 90, 90, 97, 100, 104, 105, 106, 113, 116, 117, 121, 122, 136, 138, 143, 147, 148, 151, 160, 162, 164, 164, 166, 172, 172, 172, 178, 187, 188, 189, 206, 209, 226, 227, 236, 237, 266, 266, 270, 274, 290, 290, 309, 310]}, "(0, ζ, 0)": {"ζ = 0": [0, 0, 0, 35, 50, 51, 52, 54, 55, 57, 57, 63, 71, 75, 75, 80, 84, 87, 91, 93, 95, 100, 101, 101, 111, 113, 115, 118, 128, 138, 143, 143, 148, 151, 157, 159, 165, 165, 170, 176, 176, 199, 200, 204, 205, 206, 209, 210, 212, 221, 233, 238, 257, 266, 272, 280, 284, 297, 300, 313], "ζ = 1/4*": [24, 24, 36, 38, 46, 47, 47, 53, 53, 55, 60, 63, 67, 73, 76, 82, 84, 86, 87, 95, 99, 100, 107, 108, 114, 116, 117, 126, 127, 135, 140, 141, 149, 153, 154, 162, 165, 166, 168, 178, 179, 185, 192, 192, 192, 206, 218, 220, 220, 222, 230, 235, 256, 266, 275, 279, 285, 294, 302, 311], "ζ = 1/2": [38, 38, 41, 41, 45, 45, 45, 45, 48, 48, 62, 62, 65, 65, 82, 82, 85, 85, 102, 102, 104, 104, 110, 110, 115, 115, 124, 124, 127, 127, 143, 143, 148, 148, 162, 162, 166, 166, 170, 170, 178, 178, 186, 186, 194, 194, 222, 222, 226, 226, 229, 229, 262, 262, 277, 277, 290, 290, 306, 306]}, "(0, 0, ζ)": {"ζ = 0": [0, 0, 0, 35, 50, 51, 52, 52, 54, 57, 63, 71, 75, 75, 76, 80, 84, 88, 90, 92, 95, 99, 101, 101, 110, 113, 114, 121, 130, 138, 143, 143, 151, 154, 159, 160, 161, 165, 166, 170, 176, 199, 200, 204, 206, 206, 207, 211, 213, 222, 233, 238, 257, 266, 274, 274, 283, 284, 306, 321], "ζ = 1/4*": [16, 19, 29, 36, 45, 46, 51, 51, 57, 58, 62, 69, 73, 75, 76, 78, 80, 88, 94, 96, 97, 98, 103, 103, 114, 114, 114, 122, 132, 136, 145, 148, 148, 153, 155, 162, 162, 167, 168, 171, 174, 194, 197, 199, 200, 205, 206, 207, 213, 218, 228, 244, 260, 268, 274, 274, 284, 284, 309, 320], "ζ = 1/2": [29, 29, 35, 35, 42, 42, 50, 50, 56, 56, 67, 67, 73, 73, 76, 76, 83, 83, 97, 97, 99, 99, 104, 104, 114, 114, 122, 122, 139, 139, 144, 144, 151, 151, 158, 158, 165, 165, 171, 171, 183, 183, 189, 189, 200, 200, 207, 207, 214, 214, 236, 236, 267, 267, 274, 274, 284, 284, 316, 316]}}, "density_of_states": {"bin_width_cm-1": 20, "percent_of_modes": [0, 6, 12, 7, 9, 10, 6, 8, 10, 7, 5, 6, 1, 6, 3, 3]}, "mean_frequency_cm-1": 145, "mean_frequency_by_element_cm-1": {"Ca": 156, "Bi": 61, "As": 149, "P": 242}, "debye_temperature_of_the_mean_frequency_K": 278, "widest_gap_cm-1": 11, "branch_groups": [{"branches": 52, "range_cm-1": [0, 244], "kinetic_energy_percent": {"Ca": 62, "Bi": 23, "As": 11}}, {"branches": 8, "range_cm-1": [255, 321], "kinetic_energy_percent": {"Ca": 49, "P": 48}}], "zero_point_energy_meV_per_atom": 26.9, "vibrational_free_energy_meV_per_atom": {"50 K": 26, "100 K": 20, "200 K": -4, "298 K": -39, "600 K": -191, "1000 K": -451}, "vibrational_entropy_J_per_K_mol_atoms": {"50 K": 6.4, "100 K": 15.8, "200 K": 29.8, "298 K": 39.0, "600 K": 56.0, "1000 K": 68.6}, "isochoric_heat_capacity_J_per_K_mol_atoms": {"50 K": 9.7, "100 K": 17.3, "200 K": 22.4, "298 K": 23.7, "600 K": 24.6, "1000 K": 24.8}, "isochoric_specific_heat_at_298_K_J_per_g_K": 0.31, "mean_on_site_force_constant_N_per_m": {"Ca": 68, "Bi": 60, "As": 114, "P": 116}, "rms_displacement_along_one_axis_at_298_K_Å": {"Ca": 0.135, "Bi": 0.128, "As": 0.101, "P": 0.1}, "rms_displacement_along_one_axis_at_0_K_Å": {"Ca": 0.059, "Bi": 0.04, "As": 0.044, "P": 0.052}, "rms_displacement_by_axis_at_298_K_Å": {"Ca": {"a": 0.137, "b": 0.129, "c": 0.138}, "Bi": {"a": 0.131, "b": 0.119, "c": 0.132}, "As": {"a": 0.103, "b": 0.096, "c": 0.106}, "P": {"a": 0.102, "b": 0.096, "c": 0.099}}}, "structure": {"cell": {"a": 7.514, "b": 7.875, "c": 13.065, "beta": 125.12}, "sites": [["Ca", "4e", 0.1447, 0.0444, 0.2525], ["Ca", "4e", 0.2504, 0.6944, 0.054], ["Ca", "4e", 0.3635, 0.1993, 0.0547], ["Bi", "4e", 0.2678, 0.0653, 0.7499], ["As", "2a", 0, 0, 0], ["P", "2d", 0.5, 0, 0.5]], "relaxed_in": "r²SCAN+rVV10", "starting_structure": "a calculated one from the Alexandria database"}, "ground_state": {"method": "r²SCAN+rVV10", "program": "dft", "energy_above_hull_meV_per_atom": 6, "magnetic_order": "none"}, "notes_on_the_results": {"notes": ["The zone's boundary is listed only where a wave doubles the cell. The softest mode there has 73% of its kinetic energy on Bi and 22% on Ca. Ca moves furthest."]}, "run_times": {"this_property": ["r²SCAN+rVV10 single point, 145 runs: from 14 s (20 atoms, 32 k-points) to 96 s (40 atoms, 16 k-points) on 16 vCPUs, summing to 87 min.", "r²SCAN DFPT permittivity and Born charges with their ground state (20 atoms, 36 k-points, further k-points of its own for the field's response): 3.0 min on 16 vCPUs (AMD EPYC).", "phonopy, phonon spectrum and thermal properties from given force constants (20 atoms): 4 s on 4 vCPUs (AMD EPYC).", "phonopy, phonon density of states from given force constants (20 atoms): 2 s on 4 vCPUs (AMD EPYC).", "phonopy, phonon dispersion from given force constants (20 atoms): 2 s on 4 vCPUs (AMD EPYC).", "Together these used 24 vCPU-hours."]}}